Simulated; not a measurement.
{"title": "The residual resistivity of CoSi2 (fluorite) with Ni on sites of Co, 5.8 for each 100 of all its sites, which is 17% of its Co sites", "composition, at.%": {"Co": 27.5, "Si": 66.7, "Ni": 5.8}, "the perfect crystal": "CoSi2 (fluorite), Fm-3m (225)", "series": ["The residual resistivity of CoSi2 (fluorite) with Ni on sites of Co", "The residual resistivity of CoSi2 (fluorite) with defects, about 6 for each 100 of all the crystal's sites", "The residual resistivity of silicides with Ni on sites of the other element, about 6 for each 100 of all the crystal's sites"], "method": "The Kubo–Greenwood formula, summed by our own script on the levels and velocities of plane-wave PAW DFT in VASP 6.6.1, in r²SCAN, PBEsol and LDA, all on structures that PBEsol relaxed at 400 eV on 2×2×2 k-points. Each method has one self-consistent run on each cell, on 8 other inequivalent k-points, at 400 eV, with a Gaussian smearing of 0.1 eV and the PBE PAW datasets Si, Co and Ni. These cells have no spin, since PBEsol, begun with parallel moments, had kept none over 0.15 μB by the end of its relaxation, though its iterations can lose weak ones. A periodic cell conducts perfectly by itself, so each one's conductivity, as a mean over directions, was summed with an added scattering rate η of 0.1 to 0.5 eV (a Lorentzian's half width), and fitted to 1/(ρ + aη) + cη. The result is the cells' mean ρ, and the extrapolation is our own. The atoms are at rest, so it leaves out phonons, as well as grain boundaries, surfaces, spin–orbit coupling and localisation beyond the cell.", "structures found by": "Three supercells of different shapes each had 69 Co and 138 Si sites. In each, 12 random Co atoms were replaced by Ni. Each cell was shaken and relaxed on the learned potential PET-MAD, and PBEsol then relaxed its atoms and its cell. The disorder is frozen in, and wasn't annealed. We didn't calculate whether the crystal would hold so much, or would hold it in this form, so a real film may instead have other defects, clusters or a second phase.", "our tests": "We compared about 680 of our results with about 3 defects for each 100 sites, in PBEsol, with the dilute limit by another method and program, which they needn't match exactly. In hosts with ample carriers, about 530 defects with no spin gave a median of 0.99 times that limit, with four fifths between 0.78 and 1.22 times, and all between 0.3 and 2.5. Another 70 weak scatterers, whose limit is under 5 µΩ·cm, gave 0.8 to 2.3 times, and 34 that were run with spin 0.2 to 1.9. In semimetals and other hosts with few carriers, 46 gave 0.1 to 3.3 times. That leaves out the cases that we call unresolved and ten whose guests lay in another place, and no larger amount was compared. The functionals share these errors, so their spread is no bound on them.", "lab check": "This method narrowly passed its lab check on crystals. r²SCAN (or PBEsol, for three with moments) was off by a factor of 1.32 on average, where our limit for passing is 1.35, against the measured residual resistivities of 21 crystals with 2 to 26% of vacancies or solutes. It gave 0.6 to 1.3 times the measured value, but 3.5 times for one nitride whose perfect crystal is unstable. It put in the right order all ten pairs that differ only in amount, and whose measured values differ by over 20%. None had interstitials or exchanged atoms, and none was of NiAl, TiN, Ru, Mo, Rh or Ir.", "doubts": ["The perfect crystal should give zero, but gives 0.35 µΩ·cm in r²SCAN, 0.39 µΩ·cm in PBEsol and 0.4 µΩ·cm in LDA, as the fit can take low transitions between a crystal's own bands for scattering. This value may be too high by about as much.", "Some of these results are doubtful; see the notes after them."], "results": {"r²SCAN": {"the same for the perfect crystal, which should give zero, µΩ·cm": 0.3, "states at the Fermi level, per eV and atom": 0.27, "the perfect crystal's states there": 0.31}}, "the methods' range, as % of their mean": 3, "the resistivity over the number of defects for each 100 of all the sites, µΩ·cm": {"r²SCAN": 0.59}, "each element's rough share of the states at the Fermi level within the atoms' spheres, in r²SCAN, %": {"Co": 68, "Si": 23, "Ni": 9}, "the first cell": {"vectors, Å": [[5.323, -8.003, 8.011], [-10.618, -7.986, -2.672], [7.94, -7.976, -10.624]], "atoms, Å": [["Si", 1.3, -14.63, -9.31], ["Si", 3.97, -11.98, -6.63], ["Si", 3.96, -11.99, -9.28], ["Si", 6.63, -9.33, -6.61], ["Si", 6.64, -9.32, -9.29], ["Si", -1.33, -14.64, -9.29], ["Si", 1.32, -17.33, -6.63], ["Si", 3.98, -14.64, -3.95], ["Si", 4.0, -14.64, -6.6], ["Si", 6.63, -11.99, -3.97], ["Si", 6.63, -12.0, -6.62], ["Si", -1.36, -17.31, -6.65], ["Si", -1.35, -17.31, -9.3], ["Si", 1.32, -14.61, -6.64], ["Si", 3.99, -17.31, -3.95], ["Si", 6.62, -14.65, -1.29], ["Si", 6.64, -14.66, -3.95], ["Si", 9.28, -11.98, -1.3], ["Si", 9.29, -11.99, -3.96], ["Si", 1.33, -17.31, -3.95], ["Si", 6.62, -17.32, -1.29], ["Si", 3.93, -6.65, -6.64], ["Si", 9.26, -14.64, -1.31], ["Si", 1.32, -19.94, -1.31], ["Si", 1.31, -19.96, -3.99], ["Si", 3.97, -17.31, -1.3], ["Si", -1.32, -11.97, -9.3], ["Si", 1.3, -9.31, -6.64], ["Si", -1.33, -14.64, -6.66], ["Si", 1.33, -11.97, -3.98], ["Si", 1.33, -11.97, -6.64], ["Si", 3.95, -9.33, -3.99], ["Si", 3.96, -9.34, -6.62], ["Si", -3.99, -14.64, -6.64], ["Si", -3.98, -14.65, -9.31], ["Si", -1.32, -11.96, -6.66], ["Si", 1.35, -14.63, -3.95], ["Si", 3.97, -12.0, -1.32], ["Si", 3.98, -12.0, -3.97], ["Si", 6.65, -9.32, -1.3], ["Si", 6.64, -9.35, -3.98], ["Si", -1.33, -14.65, -3.95], ["Si", 1.33, -17.31, -1.29], ["Si", 3.97, -14.65, 1.36], ["Si", 3.98, -14.66, -1.3], ["Si", 6.64, -12.0, 1.38], ["Si", 6.66, -12.01, -1.31], ["Si", -1.33, -17.3, -1.3], ["Si", -1.32, -17.33, -3.96], ["Si", 1.31, -14.64, -1.3], ["Si", 6.63, -14.67, 1.37], ["Si", -6.67, -11.95, -6.64], ["Si", 9.28, -11.98, 1.36], ["Si", -4.0, -9.3, -6.66], ["Si", -3.99, -11.96, -6.65], ["Si", -1.33, -9.29, -4.01], ["Si", -1.34, -9.32, -6.66], ["Si", 1.29, -6.65, -3.98], ["Si", -1.3, -11.98, -3.98], ["Si", 1.34, -9.3, -1.33], ["Si", 1.32, -9.32, -3.98], ["Si", 3.95, -6.63, -1.29], ["Si", 3.94, -6.66, -3.97], ["Si", -4.02, -11.97, -3.97], ["Si", -1.32, -14.66, -1.31], ["Si", 1.33, -11.99, 1.36], ["Si", 1.34, -12.0, -1.33], ["Si", 3.98, -9.31, 1.37], ["Si", 3.97, -9.33, -1.31], ["Si", -3.98, -14.64, -1.31], ["Si", -3.99, -14.65, -3.94], ["Si", -1.33, -12.01, -1.32], ["Si", 1.33, -14.65, 1.36], ["Si", 3.98, -11.98, 4.02], ["Si", 3.98, -12.01, 1.36], ["Si", 6.64, -9.32, 4.03], ["Si", 6.67, -9.32, 1.38], ["Si", -1.33, -14.65, 1.36], ["Si", 1.31, -3.99, -3.98], ["Si", -6.65, -9.31, -4.0], ["Si", -1.32, -17.32, 1.36], ["Si", -3.99, -6.63, -4.0], ["Si", -4.0, -9.3, -4.01], ["Si", -1.32, -6.63, -1.34], ["Si", -1.34, -6.65, -3.99], ["Si", 1.32, -3.99, -1.33], ["Si", -4.0, -12.01, -1.3], ["Si", -1.32, -9.32, 1.37], ["Si", -1.32, -9.32, -1.34], ["Si", 1.34, -6.65, 1.34], ["Si", 1.33, -6.66, -1.32], ["Si", -6.65, -11.97, -1.32], ["Si", -6.65, -11.98, -3.98], ["Si", -4.02, -9.32, -1.34], ["Si", -1.33, -12.01, 1.37], ["Si", 1.33, -9.33, 4.01], ["Si", 1.35, -9.32, 1.35], ["Si", 3.98, -6.66, 4.01], ["Si", 3.99, -6.66, 1.36], ["Si", -3.99, -11.99, 1.35], ["Si", -1.31, -14.66, 4.02], ["Si", -4.0, -3.99, -1.34], ["Si", 1.34, -11.99, 4.02], ["Si", 4.0, -9.31, 6.66], ["Si", 3.99, -9.34, 4.01], ["Si", -3.98, -14.65, 4.0], ["Si", -3.97, -14.66, 1.34], ["Si", -1.33, -11.98, 4.02], ["Si", -9.29, -9.32, -3.99], ["Si", -6.64, -6.65, -1.34], ["Si", -6.64, -9.32, -1.34], ["Si", 3.96, -14.62, -9.29], ["Si", -3.99, -6.65, -1.35], ["Si", 6.63, -11.99, -9.27], ["Si", -1.31, -4.0, -1.34], ["Si", -9.29, -9.32, -1.34], ["Si", -3.98, -9.36, 1.35], ["Si", 6.63, -14.64, -6.62], ["Si", -1.29, -6.66, 1.35], ["Si", 9.27, -11.97, -6.62], ["Si", 1.34, -4.0, 1.34], ["Si", 1.28, -17.31, -9.31], ["Si", -3.97, -12.0, 4.0], ["Si", 6.62, -17.31, -3.95], ["Si", -1.3, -9.34, 4.02], ["Si", 9.28, -14.64, -3.96], ["Si", 1.34, -6.68, 4.0], ["Si", 1.31, -19.97, -6.64], ["Si", -6.63, -11.99, 1.33], ["Si", 3.99, -17.31, -6.6], ["Si", 6.64, -19.99, -3.95], ["Si", 3.93, -9.3, -9.3], ["Si", 9.27, -17.3, -3.97], ["Si", 11.93, -14.64, -1.32], ["Si", 11.94, -14.65, -3.97], ["Si", 3.98, -19.95, -3.98], ["Si", -1.33, -14.65, -11.98], ["Si", 1.31, -11.97, -9.3], ["Co", -0.02, -15.96, -10.62], ["Co", 2.65, -13.31, -10.62], ["Co", -0.01, -18.62, -7.96], ["Co", 5.29, -13.32, -7.97], ["Co", 7.93, -10.64, -7.96], ["Co", 2.64, -18.63, -5.3], ["Co", 5.3, -15.97, -5.29], ["Co", 7.96, -13.32, -5.29], ["Co", 5.3, -18.65, -2.62], ["Co", 7.96, -15.99, -2.62], ["Co", 10.61, -13.32, -2.62], ["Co", -2.68, -15.95, -7.96], ["Co", -0.01, -13.32, -7.96], ["Co", 2.65, -10.64, -7.97], ["Co", 2.64, -13.32, -5.3], ["Co", 5.3, -10.65, -5.3], ["Co", 0.0, -18.65, -2.63], ["Co", 2.64, -15.98, -2.63], ["Co", 5.31, -13.31, -2.63], ["Co", 7.95, -10.64, -2.63], ["Co", 5.3, -15.98, 0.03], ["Co", 7.97, -13.32, 0.04], ["Co", -2.67, -10.66, -7.98], ["Co", -0.01, -10.65, -5.31], ["Co", 2.65, -7.98, -5.31], ["Co", -2.65, -15.98, -2.66], ["Co", -0.01, -13.31, -2.65], ["Co", 2.66, -10.65, -2.63], ["Co", 0.0, -15.98, 0.03], ["Co", 2.65, -13.31, 0.02], ["Co", 5.31, -13.32, 2.69], ["Co", 7.97, -10.66, 2.7], ["Co", -5.31, -10.66, -5.32], ["Co", -2.67, -7.98, -5.32], ["Co", -5.3, -13.31, -2.66], ["Co", -0.01, -7.99, -2.64], ["Co", 2.65, -5.33, -2.66], ["Co", -2.65, -13.31, 0.01], ["Co", 2.66, -8.0, 0.01], ["Co", -2.65, -15.98, 2.69], ["Co", 0.0, -13.31, 2.68], ["Co", 2.66, -10.66, 2.67], ["Co", 5.32, -8.0, 2.68], ["Co", 5.31, -10.66, 5.36], ["Co", -7.97, -10.65, -2.66], ["Co", -5.3, -7.99, -2.67], ["Co", -2.66, -5.32, -2.65], ["Co", -5.3, -10.64, 0.0], ["Co", 0.0, -5.33, 0.01], ["Co", -5.3, -13.32, 2.67], ["Co", -2.64, -10.65, 2.67], ["Co", 0.01, -8.0, 2.66], ["Co", 2.66, -5.33, 2.68], ["Co", -2.65, -13.32, 5.34], ["Co", 0.02, -10.67, 5.35], ["Co", 2.66, -8.01, 5.34], ["Co", 7.93, -7.98, -10.62], ["Ni", 5.29, -10.63, -10.62], ["Ni", 2.64, -15.98, -7.96], ["Ni", -2.68, -13.31, -10.64], ["Ni", 5.29, -7.97, -7.97], ["Ni", 0.0, -15.97, -5.31], ["Ni", -5.32, -13.32, -7.98], ["Ni", -2.67, -13.31, -5.31], ["Ni", 5.3, -7.98, -2.64], ["Ni", 5.32, -10.65, 0.02], ["Ni", -2.66, -10.65, -2.65], ["Ni", -0.01, -10.65, 0.01], ["Ni", -2.65, -8.01, 0.0]]}, "notes_on_the_results": {"doubts": ["In r²SCAN, PBEsol and LDA a higher range of η moves the value by over 20%."]}, "run_times": ["relaxations with the learned potential PET-MAD, and not DFT, 4 runs (207 atoms): 42 to 48 s each on 4 vCPUs (AMD EPYC, Intel Xeon).", "PBEsol test for moments, in VASP, 4 runs (207 atoms): 964 to 2,095 s each on 32 vCPUs (AMD EPYC, Intel Xeon).", "PBEsol relaxation, in VASP, 4 runs (207 atoms): 724 to 1,620 s each on 32 vCPUs (AMD EPYC).", "r²SCAN single point with optical matrix elements, in VASP, 6 runs (207 atoms): 1,661 to 3,714 s each on 32 vCPUs (AMD EPYC, Intel Xeon).", "PBEsol single point with optical matrix elements, in VASP, 6 runs (207 atoms): 1,045 to 2,686 s each on 32 vCPUs (AMD EPYC, Intel Xeon).", "LDA single point with optical matrix elements, in VASP, 6 runs (207 atoms): 1,240 to 5,862 s each on 32 vCPUs (AMD EPYC, Intel Xeon)."]}